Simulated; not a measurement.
{"formula": "SbAs3", "space_group": "Pmm2", "property": "band gap", "method": {"name": "HSE06, without phonons or spin–orbit coupling, but for the values that name the coupling", "program": "dft", "known_error": "In our tests HSE06 closed several narrow gaps, of up to 0.3 eV, and an optical one of 0.75 eV. A zero can also be false where the real crystal has a lower symmetry."}, "caution": "The crystal's structure or ground state is in some doubt; see the notes after the results.", "values": {"band_gap_eV": 0.0, "band_gap_with_spin_orbit_eV": 0.0}, "structure": {"cell": {"a": 3.829, "b": 5.694, "c": 4.47}, "sites": [["Sb", "1a", 0, 0, 0], ["As", "1b", 0, 0.5, 0.1276], ["As", "1c", 0.5, 0, 0.5926], ["As", "1d", 0.5, 0.5, 0.4913]], "relaxed_in": "r²SCAN", "starting_structure": "a calculated one from the Alexandria database"}, "ground_state": {"method": "r²SCAN", "program": "dft", "energy_above_hull_meV_per_atom": 50, "band_gap_eV": 0.0, "band_gap_with_spin_orbit_eV": 0.0, "magnetic_order": "none"}, "notes_on_the_results": {"notes": ["The valence and conduction bands overlap, by at least 0.50 eV.", "When HSE06 is made self-consistent with spin–orbit coupling, any gap is still under 0.05 eV.", "The remaining notes are on the crystal's structure and ground state.", "Another structure of this formula, one from Alexandria in space group R-3m, whose strongest bonds, judged by their lengths, form layers, lies 33 meV per atom below the crystal."]}, "run_times": {"this_property": ["HSE06 single point with band energies (4 atoms, 180 k-points, bands at 15 k-points): 20 s on 16 vCPUs (AMD EPYC).", "HSE06+SOC single point with band energies (4 atoms, 180 k-points, bands at 2 k-points): 2.1 min on 16 vCPUs (Intel Xeon).", "Together these used 39 vCPU-minutes."]}}